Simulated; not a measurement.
{"formula": "YPtSb", "space_group": "F-43m", "property": "the gap in a hybrid whose share of exact exchange follows the crystal's screening", "method": {"name": "a dielectric-dependent hybrid, starting from the crystal as relaxed in r²SCAN", "program": "dft", "run_in": "DD-r²SCANH", "by_quantity": ["band gap: DD-r²SCANH; without spin–orbit coupling, which may invert its bands"], "in_general": "DD-r²SCANH is r²SCAN with a share 1/ε∞ of exact exchange at every range. Elements beyond Ni bring spin–orbit coupling, except beside some lanthanides. Zero-point motion, narrowing wide gaps by up to 1 eV, is omitted. Allowing for both, over 39 solids (Riemelmoser et al., 2026, Nat. Commun. 17, 8323) its mean error was 0.1 eV for gaps under 4.5 eV and 0.4 above. HSE06 rivals it only below 2 eV. The DFT code gives the permittivity and the levels, and our own scripts find the band edges among them.", "caveats": ["This hybrid has no fitted number, but its authors chose r²SCAN as its base by agreement with measured band gaps, and this crystal may have been among those compared."]}, "notes": ["The DFT code calculated the crystal as relaxed in r²SCAN, with no atom moved, in the dielectric-dependent hybrid DD-r²SCANH, which here is r²SCAN with 5.6% exact exchange at every range.", "That share is the inverse of the electronic permittivity, which by perturbation theory in r²SCAN is 17.9."], "caution": "Some of these results are doubtful; see the notes after them.", "structure": {"cell": {"a": 6.585}, "sites": [["Y", "4a", 0, 0, 0], ["Pt", "4c", 0.25, 0.25, 0.25], ["Sb", "4b", 0.5, 0.5, 0.5]], "relaxed_in": "r²SCAN", "starting_structure": "a measured one from the Crystallography Open Database"}, "values": {"band_gap_by_DD-r²SCANH_in_eV": null, "excess_of_the_least_direct_gap_over_the_band_gap_by_DD-r²SCANH_in_eV": null, "electronic_permittivity_by_r²SCAN": 17.89}, "notes_on_the_results": {"notes": ["Band gap in DD-r²SCANH, without spin–orbit coupling: 0.68 eV, direct, at Γ.", "The gap with the coupling isn't given. With the coupling, r²SCAN's gap is 0.25 eV, but it may be one between inverted bands, which this hybrid would misjudge. In an ordinary gap the coupling makes about the same change in r²SCAN and in the hybrid, and that couldn't be shown here."], "on_the_method": {"caveats": ["The gap with the coupling isn't given. With the coupling, r²SCAN's gap is 0.25 eV, but it may be one between inverted bands, which this hybrid would misjudge."]}}, "run_times": {"this_calculation": ["r²SCAN DFPT permittivity and Born charges with their ground state (3 atoms, 8×8×8 k-mesh, 8×8×8 k-mesh for the density and further k-points of its own for the field's response): 21 s on 4 vCPUs (Intel Xeon).", "r²SCAN-based global hybrid single point (3 atoms, 6×6×6 k-mesh): 9 s on 16 vCPUs (AMD EPYC).", "Together these used 3.8 vCPU-minutes."]}}